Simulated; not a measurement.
{"material": "amorphous Hf₇₂Zr₁₇Ti₁₁ oxide", "family": "amorphous high-κ oxides", "design": {"base": "Hf", "second": "Zr", "second_percent": 17, "third": "Ti", "third_percent": 11, "fourth": null, "fourth_percent": 0, "nitrogen": 0}, "nominal_atomic_percent": {"Hf": 24.0, "O": 66.67, "Ti": 3.67, "Zr": 5.67}, "method": "One cell of this glass, which learned potentials quenched from the melt and DFT then relaxed. One cell's values scatter about the glass's. Springs kept the hot anions from pairing. So fast a quench leaves more disorder than a real glass has, and the composition may really crystallise or unmix. VASP then calculated the cells in r²SCAN+rVV10 at one k-point, without spin. A cell counts as relaxed if no force is over 0.15 eV/Å. A learned potential proposes how the ions follow a strain or a field, and directions in which it slides are pinned. That can leave one cell's modulus a fifth too high. The moduli are Voigt's averages, an upper bound. Neighbours are counted within 1.32 times the cation's usual distance to its three nearest anions, and their means are over the cations. The mean bond length averages each kind of bond's median. The formation energy is from the elements' crystals and molecules, whose runs had their own cutoff and k-meshes, with no correction. The electrons' responses are plain r²SCAN's. The spectrum is of independent electrons on a finer mesh, with the empty bands raised by HSE06's shift. Tauc's line is fitted where α is 30,000 to 200,000 per cm, and no gap is given where it ends well below the cells' lowest transitions. The index is at 633 nm, from ε∞ in a finite field, with that spectrum's dispersion.", "check_against_measurements": {"summary": "Against measurements on dense films and bulk glasses of oxides and oxynitrides, this method's mean error, and its root-mean-square error in a change, were: density 1% low and 5% (45 cases); Young's modulus 18% low and 21% (29 cases); index 1% high and 3% (34 cases); dielectric constant κ 3% low and 37% (76 cases); Tauc gap 13% low and 23% (31 cases, and 1 with no value). Over amorphous materials of all sorts, they were 1% high and 2% for 50 bond lengths, and 1% high and 13% for 53 coordination numbers. No formation energy or thermal conductivity was compared.", "properties": {"density": {"bar": "met", "least_change_taken_as_resolved": "12%"}, "Young's modulus": {"bar": "missed, with an error in a change of 21% (23% among films), against a bar of 11% and 64% for predicting no change", "least_change_taken_as_resolved": "26%"}, "refractive index": {"bar": "missed, with an error in a change of 4.1% among films, against a bar of 3.5% and 19% for predicting no change", "least_change_taken_as_resolved": "7%"}, "dielectric constant κ": {"bar": "missed, with an error in a change of 37% (45% among films), against a bar of 15% and 90% for predicting no change", "least_change_taken_as_resolved": "57%"}, "Tauc gap": {"bar": "missed, with an error in a change of 23%, against a bar of 9% and 39% for predicting no change", "least_change_taken_as_resolved": "26%"}, "mean bond length": {"bar": "missed, with an error in a change of 2.7% among films, against a bar of 2% and 22% for predicting no change", "least_change_taken_as_resolved": "4%"}, "mean coordination number": {"bar": "missed, with an error in a change of 13% (15% among films), against a bar of 10% and 69% for predicting no change", "least_change_taken_as_resolved": "17%"}}}, "atoms_in_the_cell": {"Hf": 24, "O": 66, "Ti": 3, "Zr": 6}, "density_g_per_cm3": 8.277, "youngs_modulus_gpa": 139.88, "mean_coordination": 6.273, "mean_bond_length_angstrom": 2.088, "formation_energy_ev_per_atom": -3.686, "static_dielectric_constant": 23.206, "refractive_index": 2.14, "tauc_gap_ev": 4.658, "bulk_modulus_gpa": 102.595, "shear_modulus_gpa": 54.951, "electronic_dielectric_constant": 4.433, "hse06_gap_between_levels_at_gamma_ev": 4.538, "failures": [], "structure_from_the_learned_potential": {"cubic_cell_side_angstrom": 10.702, "positions_angstrom": {"Hf": [[5.389, 6.109, 8.471], [2.146, 4.507, 2.876], [9.097, 1.48, 10.648], [2.224, 5.679, 7.627], [4.15, 9.303, 4.428], [0.915, 10.514, 9.329], [3.033, 2.832, 10.623], [6.994, 3.576, 8.907], [9.859, 7.414, 9.519], [7.002, 9.543, 3.342], [0.162, 9.351, 1.919], [5.861, 2.069, 4.232], [8.833, 6.969, 3.805], [2.356, 1.277, 3.106], [7.474, 6.593, 0.826], [1.213, 7.419, 4.963], [8.91, 2.056, 6.736], [6.597, 9.43, 9.524], [2.092, 6.405, 0.089], [9.136, 1.293, 3.529], [5.921, 1.612, 1.076], [8.879, 5.354, 6.636], [3.761, 9.464, 0.935], [5.768, 0.273, 6.923]], "O": [[2.085, 4.265, 9.395], [9.893, 1.308, 8.739], [4.989, 3.204, 0.175], [4.967, 10.48, 8.677], [7.488, 2.795, 10.652], [7.446, 9.91, 7.567], [10.216, 9.258, 8.564], [4.348, 9.524, 6.422], [10.7, 7.825, 3.258], [9.124, 5.772, 10.62], [10.482, 0.064, 0.397], [1.989, 10.211, 2.039], [9.492, 3.66, 5.533], [6.043, 6.045, 2.298], [1.769, 1.705, 9.442], [2.859, 7.909, 4.042], [2.651, 0.029, 4.728], [1.746, 5.434, 4.818], [8.212, 8.676, 4.851], [6.002, 10.627, 4.874], [0.904, 6.519, 9.082], [5.013, 9.65, 2.581], [7.807, 1.901, 4.975], [5.017, 3.82, 8.315], [7.018, 0.873, 2.73], [5.558, 8.008, 8.235], [2.038, 2.726, 1.653], [8.578, 5.556, 2.349], [10.048, 6.45, 5.32], [5.671, 3.912, 5.142], [0.303, 9.059, 5.759], [4.744, 1.846, 6.114], [2.956, 7.677, 1.221], [0.385, 1.002, 3.89], [2.546, 9.415, 9.863], [8.978, 3.697, 8.097], [0.273, 8.066, 0.42], [5.69, 7.929, 4.409], [2.16, 2.943, 4.314], [0.129, 4.053, 3.399], [7.784, 8.022, 2.271], [9.12, 10.17, 2.785], [4.328, 1.535, 3.064], [3.457, 6.628, 9.08], [9.069, 7.154, 7.616], [7.538, 5.885, 5.04], [9.541, 0.299, 6.015], [4.102, 4.928, 3.306], [7.277, 0.307, 10.674], [6.109, 3.262, 2.43], [3.297, 4.844, 0.937], [5.373, 8.665, 0.134], [0.92, 5.442, 1.442], [2.269, 7.53, 6.83], [0.379, 4.838, 7.142], [1.958, 10.349, 7.55], [4.088, 0.872, 0.493], [7.052, 1.949, 7.7], [7.969, 8.056, 10.143], [9.278, 2.335, 1.881], [2.642, 3.821, 6.763], [10.279, 3.23, 10.465], [7.118, 5.311, 7.767], [0.492, 2.219, 6.645], [6.129, 5.52, 10.355], [4.477, 5.734, 6.559]], "Ti": [[5.111, 4.644, 1.635], [0.732, 3.832, 5.328], [4.427, 3.656, 6.577]], "Zr": [[3.503, 8.834, 8.093], [0.997, 0.268, 5.877], [9.098, 9.029, 6.674], [0.454, 3.173, 8.633], [9.925, 4.34, 1.505], [5.52, 5.942, 4.515]]}}, "structure_relaxed_by_dft": {"cubic_cell_side_angstrom": 10.656, "positions_angstrom": {"Hf": [[5.351, 6.101, 8.434], [2.133, 4.484, 2.85], [9.047, 1.456, 0.014], [2.212, 5.649, 7.584], [4.165, 9.302, 4.374], [0.904, 10.482, 9.266], [3.035, 2.826, 10.526], [6.921, 3.582, 8.966], [9.809, 7.372, 9.468], [7.009, 9.514, 3.318], [0.167, 9.313, 1.922], [5.844, 2.106, 4.236], [8.81, 6.933, 3.789], [2.375, 1.267, 3.021], [7.438, 6.578, 0.825], [1.231, 7.39, 4.935], [8.825, 2.006, 6.795], [6.575, 9.397, 9.475], [2.051, 6.394, 0.077], [9.103, 1.292, 3.617], [5.836, 1.565, 1.157], [8.808, 5.314, 6.603], [3.749, 9.385, 0.899], [5.745, 0.27, 6.882]], "O": [[2.061, 4.269, 9.332], [9.819, 1.275, 8.725], [5.007, 3.151, 0.164], [4.935, 10.433, 8.639], [7.501, 2.798, 0.033], [7.453, 9.917, 7.533], [10.181, 9.206, 8.5], [4.329, 9.476, 6.369], [0.024, 7.775, 3.242], [9.06, 5.726, 10.552], [10.472, 0.047, 0.397], [2.019, 10.11, 2.053], [9.431, 3.596, 5.522], [6.005, 6.052, 2.288], [1.759, 1.705, 9.376], [2.922, 7.839, 4.057], [2.703, 0.08, 4.686], [1.736, 5.403, 4.785], [8.193, 8.637, 4.822], [5.969, 10.586, 4.839], [0.882, 6.488, 9.015], [5.045, 9.646, 2.501], [7.71, 1.905, 5.052], [4.939, 3.821, 8.322], [7.044, 0.927, 2.774], [5.571, 7.986, 8.152], [2.032, 2.727, 1.608], [8.523, 5.529, 2.338], [10.007, 6.449, 5.333], [5.601, 3.945, 5.123], [0.326, 9.048, 5.705], [4.741, 1.857, 6.086], [2.96, 7.606, 1.25], [0.428, 0.956, 3.811], [2.508, 9.345, 9.819], [8.921, 3.683, 8.095], [0.277, 7.999, 0.428], [5.719, 7.934, 4.348], [2.157, 2.908, 4.27], [0.114, 4.033, 3.411], [7.792, 7.997, 2.245], [9.093, 10.145, 2.793], [4.37, 1.523, 2.978], [3.432, 6.631, 9.04], [8.973, 7.117, 7.591], [7.496, 5.858, 5.008], [9.507, 0.331, 5.895], [4.072, 4.919, 3.257], [7.201, 0.295, 0.034], [6.085, 3.291, 2.432], [3.295, 4.817, 0.88], [5.346, 8.546, 0.083], [0.901, 5.394, 1.428], [2.224, 7.508, 6.805], [0.36, 4.811, 7.095], [1.956, 10.314, 7.501], [4.002, 0.858, 0.478], [6.974, 1.945, 7.758], [7.95, 8.049, 10.117], [9.291, 2.294, 1.935], [2.606, 3.779, 6.721], [10.246, 3.179, 10.44], [7.051, 5.254, 7.725], [0.484, 2.196, 6.639], [6.11, 5.454, 10.314], [4.405, 5.725, 6.572]], "Ti": [[5.092, 4.637, 1.586], [0.718, 3.802, 5.301], [4.391, 3.65, 6.569]], "Zr": [[3.477, 8.8, 8.043], [1.026, 0.3, 5.812], [9.089, 8.976, 6.632], [0.426, 3.171, 8.593], [9.855, 4.293, 1.497], [5.475, 5.955, 4.452]]}}, "run_times": ["melt and quench on the learned potential PET-MAD-S 1.6 (with VASP's single points, to correct its pressure), 6 runs (99 to 102 atoms): 5,157 to 6,714 s each on 4 vCPUs (AMD EPYC).", "r²SCAN+rVV10 relaxation in VASP, 6 runs (99 to 102 atoms): 468 to 1,798 s each on 16 vCPUs (AMD EPYC).", "r²SCAN response to a field in VASP, 4 runs (99 to 102 atoms): 1,265 to 2,575 s each on 16 vCPUs (AMD EPYC, Intel Xeon).", "r²SCAN+rVV10 force constants in VASP, 4 runs (99 to 102 atoms): 853 to 1,504 s each on 16 vCPUs (AMD EPYC).", "r²SCAN+rVV10 elastic constants in VASP, 6 runs (99 to 102 atoms): 1,027 to 1,794 s each on 16 vCPUs (AMD EPYC, Intel Xeon).", "HSE06 levels in VASP, 4 runs (99 to 102 atoms): 214 to 394 s each on 16 vCPUs (AMD EPYC, Intel Xeon).", "r²SCAN optical spectrum in VASP, 4 runs (99 to 102 atoms): 653 to 1,142 s each on 16 vCPUs (AMD EPYC)."]}